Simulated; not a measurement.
{"formula": "Zr0.95Ce0.05O2", "space_group": "P2_1/c", "property": "random alloy", "of": {"alloy": "Zr1-xCexO2", "x": 0.05}, "method": {"name": "r²SCAN on a special quasirandom cell of 120 atoms, at 0 K and without the entropy of mixing; the gap is HSE06's without spin–orbit coupling, self-consistent on one k-point, plus what a dense mesh adds in the end members, and with degenerate band edges averaged", "program": "The DFT code, and icet 4.0 for the arrangement", "known_error": "In our three tests on gaps that end in an empty f level, HSE06 without spin–orbit coupling lay 0 to 1.1 eV above the measured optical gap."}, "notes": ["Those differ slightly, which adds to the error of any difference between the runs, and can by itself fail a check.", "In our tests two codes' mixing energies differed by up to 1.3 meV per atom, which here would be 0.08 eV in the interaction parameter.", "The cell holds only 2 Ce atoms, so it is a rough stand-in for a random alloy.", "The distances are means over each shared site's 7 nearest atoms.", "The formation energy is relative to fcc Ce, ω-Zr (lower in r²SCAN than its usual form) and O₂ molecules.", "Coordinates of k are in the reciprocal axes of the conventional cell."], "structure": {"cell": {"a": 5.178, "b": 5.241, "c": 5.352, "beta": 99.3}, "sites": [[{"Zr": 0.95, "Ce": 0.05}, "4e", 0.2242, 0.0413, 0.2901], ["O", "4e", 0.0496, 0.743, 0.5224], ["O", "4e", 0.4316, 0.1688, 0.6537]], "relaxed_in": "r²SCAN", "starting_structure": "one between the relaxed ZrO2 and CeO2, both begun in the structure of ZrO2, which is a measured one from the Crystallography Open Database"}, "values": {"band_gap_eV": 3.95, "band_gap_with_spin_orbit_eV": 3.86, "gap_type": null, "bowing_at_this_x_eV": null, "end_members_gaps_in_this_structure_eV": {"ZrO2": 5.21}, "mixing_energy_meV_per_atom": 12.8, "interaction_parameter_eV_per_shared_site": 0.807, "formation_energy_eV_per_atom": -3.728, "density_g_per_cm3": 5.82, "volume_Å3_per_atom": 11.94, "volume_above_vegards_law_percent": 0.5, "mean_nearest_neighbour_distances_Å": {"Zr–O": 2.17, "Ce–O": 2.27}}, "ground_state": {"method": "r²SCAN", "program": "dft", "energy_above_hull_meV_per_atom": 13}, "notes_on_the_results": {"notes": ["The conduction bottom has only 10% of its weight near k = (0.45, 0, 0.14). So the gap is neither direct nor indirect, and may be that of an impurity level within ZrO2's gap.", "The gap with spin–orbit coupling is HSE06's, less the 0.09 eV that the coupling takes from r²SCAN's gap in this cell.", "The bowing has no value, since the end members' structures differ too much. Taken as they stand, the gaps would give 25.58 eV.", "That figure is of the gap from Γ to near k = (0.45, 0, 0.14), which is 5.21 eV in ZrO2 and 4.22 in CeO2.", "In the form that it relaxes to, CeO2 has a gap of 3.52 eV.", "CeO2 relaxes far from this structure, into space group Fm-3m, and the mixing energy and Vegard's law are taken from that form.", "The structure is the supercell's average, in ZrO2's symmetry, and the atoms lie up to 0.14 Å from its sites. A learned potential took the relaxation's first steps, and DFT finished it."]}, "run_times": {"this_property": ["r²SCAN single point, 3 runs (12 atoms): from 8 s (80 k-points) to 20 s (280 k-points) on 4 vCPUs, summing to 39 s.", "r²SCAN relaxation (12 atoms, 72 k-points, 5 steps): 11 s on 4 vCPUs (Intel Xeon).", "r²SCAN single point with band energies (12 atoms, 72 k-points, bands at 148 k-points): 6 s on 16 vCPUs (Intel Xeon).", "r²SCAN single point with band energies, 2 runs (12 atoms, 72 k-points): 5 s (bands at 31 k-points) and 10 s (bands at 10 k-points) on 4 vCPUs (Intel Xeon).", "The learned potential PET-MAD, first guess at the structure, which DFT may not use (12 atoms): 12 s on 4 vCPUs (AMD EPYC).", "r²SCAN single point, 2 runs (12 atoms, spin-polarised): 31 s (54 k-points) and 35 s (48 k-points) on 4 vCPUs (AMD EPYC).", "r²SCAN relaxation, 3 runs (12 atoms): from 8 s (36 k-points, 2 steps) to 22 s (36 k-points, 9 steps) on 4 vCPUs (AMD EPYC), summing to 51 s.", "r²SCAN relaxation (120 atoms, 2×2×2 k-mesh, 7 steps): 91 s on 16 vCPUs (AMD EPYC).", "r²SCAN single point, 3 runs: from 5 s (3 atoms, 1,024 k-points) to 11 s (12 atoms, 80 k-points) on 4 vCPUs (AMD EPYC), summing to 23 s.", "r²SCAN single point with band energies, 4 runs: from 4 s (3 atoms, 6×6×6 k-mesh, bands at 69 k-points) to 6 s (12 atoms, 10 k-points, bands at 7 k-points) on 4 vCPUs (AMD EPYC), summing to 19 s.", "r²SCAN single point with band energies (120 atoms, 1 k-point, bands at 3 k-points): 19 s on 16 vCPUs (AMD EPYC).", "The learned potential PET-MAD, relaxations of the shaken end members, with the choice of their supercell (120 atoms): 98 s on 4 vCPUs (AMD EPYC).", "HSE06 single point with band energies, 2 runs (12 atoms, bands at 7 k-points): 12 s (40 k-points) and 14 s (10 k-points) on 16 vCPUs (AMD EPYC).", "HSE06 single point with band energies, 2 runs (12 atoms): 69 s (10 k-points, bands at 7 k-points) and 71 s (54 k-points, bands at 6 k-points) on 16 vCPUs (AMD EPYC).", "icet and the learned potential PET-MAD, search for a special quasirandom structure, and its relaxation to start DFT from (120 atoms): 65 s on 4 vCPUs (Intel Xeon).", "r²SCAN+SOC single point with band energies, 2 runs (12 atoms, 10 k-points, bands at 7 k-points): 11 to 13 s each on 4 vCPUs (AMD EPYC).", "r²SCAN+SOC single point with band energies (120 atoms, 1 k-point, bands at 2 k-points): 1.7 min on 16 vCPUs (AMD EPYC).", "HSE06 single point with unfolded bands (120 atoms, 1 k-point, bands at 3 k-points): 27 min on 16 vCPUs (AMD EPYC).", "Together these used 9.4 vCPU-hours.", "Its runs, timed or not, include those on its pure end members."]}}